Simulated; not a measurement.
{"formula": "Ni2Pt8Zn", "space_group": "C2/m", "property": "relaxed structure and formation energy", "method": {"name": "r²SCAN", "program": "our DFT code", "known_error": "On magnetic metals in our tests, it missed measured formation enthalpies by 0.08 eV per atom and volumes by 2% on average. Its competing phases and elements may have used any of our builds. Put on one zero, their energies agreed within 0.13 meV per atom in nine of ten, but about one magnetic run in fifty ended in another state."}, "notes": ["A learned potential took the relaxation's first steps, and DFT finished it. No distortion of lower symmetry was looked for, except any that an order of spins or orbitals brings, so the crystal may be unstable against one.", "The values with spin–orbit coupling rest on a further run, with no atom moved and the spins started along c. All the others leave it out. In our tests on six compounds, our DFT code and VASP differed by 0.01 eV per atom on average in the coupling's effect on the formation energy.", "The hull is built from a list of measured and predicted phases of these elements, in the same method. Most of those were relaxed by a learned potential and then loosely by DFT, which in a few left the potential's cell as it was.", "In our tests the cohesive energies of 22 transition metals missed by 0.4 eV per atom on average, and a compound carries its elements' errors in proportion.", "The states at the Fermi level are averaged over about 0.1 eV.", "A label such as Pt1 counts that element's sites, in the structure's order.", "The formation energy is relative to ferromagnetic fcc Ni, fcc Pt and hcp Zn.", "Our list of phases has no other structure of this formula, so none was compared.", "r²SCAN can give a metal moments that are too large, or that the real one lacks, and can choose the wrong order."], "structure": {"cell": {"a": 13.877, "b": 3.886, "c": 6.126, "beta": 106.1}, "sites": [["Ni", "4i", 0.2739, 0, 0.3617], ["Pt", "4i", 0.0976, 0, 0.4571], ["Pt", "4i", 0.1809, 0, 0.9217], ["Pt", "4i", 0.3575, 0, 0.8013], ["Pt", "4i", 0.4537, 0, 0.2713], ["Zn", "2a", 0, 0, 0]], "relaxed_in": "r²SCAN", "before_relaxation": {"source": "a calculated one from the Alexandria database", "space_group": "C2/m", "cell": {"a": 13.964, "b": 3.922, "c": 6.171, "beta": 105.91}, "sites": [["Ni", "4i", 0.2748, 0, 0.3639], ["Pt", "4i", 0.0979, 0, 0.4546], ["Pt", "4i", 0.1813, 0, 0.9174], ["Pt", "4i", 0.3594, 0, 0.8058], ["Pt", "4i", 0.4534, 0, 0.272], ["Zn", "2a", 0, 0, 0]]}}, "values": {"formation_energy_eV_per_atom": -0.177, "energy_above_hull_meV_per_atom": 30, "cohesive_energy_eV_per_atom": 5.29, "band_gap_eV": 0.0, "states_at_fermi_level_per_eV_per_atom": 0.83, "unenhanced_sommerfeld_coefficient_mJ_per_K2_per_mol_of_atoms": 1.96, "density_g_per_cm3": 18.25, "volume_Å3_per_atom": 14.42, "magnetic_order": "ferromagnetic", "kind_of_order_is_decided_in_this_method": true, "net_moment_μB_per_formula_unit": 3.58, "formation_energy_with_spin_orbit_eV_per_atom": -0.161, "band_gap_with_spin_orbit_eV": 0.0, "states_at_fermi_level_with_spin_orbit_per_eV_per_atom": 0.86, "dimensions_of_bonding": 3, "is_polar": false, "nearest_neighbours_Å": {"Ni–Pt": 2.62, "Pt–Zn": 2.68}, "neighbours": {"Ni": "10 Pt at 2.62 to 2.79 Å and 2 Ni at 2.78 Å [cuboctahedron]", "Pt1": "3 Ni (2 at 2.66 and 1 at 2.67 Å), 8 Pt at 2.69 to 2.90 Å and 1 Zn at 2.75 Å [cuboctahedron]", "Pt2": "3 Ni (1 at 2.65 and 2 at 2.79 Å), 1 Zn at 2.68 Å and 8 Pt at 2.71 to 2.76 Å [cuboctahedron]", "Pt3": "3 Ni (1 at 2.62 and 2 at 2.66 Å), 7 Pt at 2.69 to 2.82 Å and 2 Zn at 2.80 Å [cuboctahedron]", "Pt4": "1 Ni at 2.70 Å, 9 Pt at 2.73 to 2.82 Å and 2 Zn at 2.75 Å [cuboctahedron]", "Zn": "12 Pt (2 at 2.68, 6 at 2.75 and 4 at 2.80 Å) [cuboctahedron]"}, "shortest_distances_of_other_pairs_Å": {"Ni–Zn": 3.83, "Zn–Zn": 3.89}, "lowest_mixture_of_other_formulas": [{"formula": "NiPt2", "space_group": "I4/mmm", "share_of_atoms": 0.545, "formation_energy_eV_per_atom": -0.125, "structure_is_from": "Alexandria"}, {"formula": "Pt5Zn", "space_group": "Cmmm", "share_of_atoms": 0.273, "formation_energy_eV_per_atom": -0.267, "structure_is_from": "Alexandria"}, {"formula": "Pt3Zn", "space_group": "Pm-3m", "share_of_atoms": 0.182, "formation_energy_eV_per_atom": -0.364, "structure_is_from": "the Materials Project"}], "energy_above_that_mixture_meV_per_atom": 30}, "run_times": {"relaxation_and_ground_state": ["The learned potential PET-OMat, first guess at the structure, which DFT may not use (11 atoms): 11 s on 4 vCPUs (AMD EPYC).", "Our DFT code, r²SCAN single point, 2 runs (11 atoms): 20 s (72 k-points, spin-polarised) and 20 s (225 k-points, light settings) on 4 vCPUs (AMD EPYC).", "Our DFT code, r²SCAN single point, 21 runs (spin-polarised): from 12 s (11 atoms, 240 k-points, light settings) to 1.7 min (44 atoms, 160 k-points) on 16 vCPUs (AMD EPYC), summing to 11 min.", "Our DFT code, r²SCAN relaxation, 3 runs (spin-polarised): from 26 s (11 atoms, 240 k-points, 5 steps) to 2.3 min (44 atoms, 160 k-points, 4 steps) on 16 vCPUs (AMD EPYC), summing to 4.0 min.", "Our DFT code, r²SCAN single point with band energies (11 atoms, 640 k-points, bands at 404 k-points, spin-polarised): 56 s on 16 vCPUs (AMD EPYC).", "Our DFT code, r²SCAN single point with density of states (11 atoms, 135 k-points, 1,080-point k-mesh for the density of states, spin-polarised): 21 s on 16 vCPUs (AMD EPYC).", "Our DFT code, r²SCAN+SOC single point with density of states (11 atoms, 135 k-points, 1,080-point k-mesh for the density of states): 93 s on 16 vCPUs (AMD EPYC).", "Together these used 4.9 vCPU-hours."]}}